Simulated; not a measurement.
{"formula": "CaZnMn3Si5O15", "space_group": "P-1", "property": "electric field gradients and quadrupole couplings", "method": {"name": "r²SCAN+U (U = 1.7 eV on Mn)", "program": "dft", "known_error": "In our tests on 74 crystals, none a known magnet or with a U, 83 quadrupole couplings lay typically 10% from the measured ones, but small ones can be far off, and in four salts with nearly degenerate d orbitals Fe's Mössbauer splittings were mostly 1.6 to 3 times too large."}, "notes": ["The gradients are for atoms at rest. Vzz is the tensor's principal value of largest size. A coupling is the size of eQVzz/h, for the isotope's tabulated quadrupole moment Q (Stone, IAEA, INDC(NDS)-0833, 2021). A site's number counts its element's sites in the structure's order.", "The gradients are those of the magnetic state, whose order, uneven filling of the orbitals or slight distortion can give a site a gradient or an asymmetry that the structure's symmetry forbids. Where it makes a site's atoms differ, the largest is given. An NQR line leaves out the hyperfine field of that order, which would split it.", "The remaining notes are on the crystal's structure and ground state.", "In our tests on oxides of divalent Mn or Ni, the gap in r²SCAN with a U was mostly too narrow, by up to 1.8 eV.", "r²SCAN+U can choose the wrong magnetic order, or give one to a crystal that really has none."], "caution": "Some of these results are doubtful; see the notes after them.", "values": {"sites": {"Ca": {"Vzz_1e21_V_per_m2": -3.01, "asymmetry": 0.58, "isotope": "43Ca", "quadrupole_coupling_size_MHz": 2.97, "highest_NQR_line_MHz": 0.613}, "Zn": {"Vzz_1e21_V_per_m2": 9.12, "asymmetry": 0.49, "isotope": "67Zn", "quadrupole_coupling_size_MHz": 26.9, "highest_NQR_line_MHz": 7.73}, "Mn1": {"Vzz_1e21_V_per_m2": -2.56, "asymmetry": 0.64, "Vzz_axis": "at 57° to its shortest bond (to O)", "isotope": "55Mn", "quadrupole_coupling_size_MHz": 20.4, "highest_NQR_line_MHz": 5.73}, "Mn2": {"Vzz_1e21_V_per_m2": -2.83, "asymmetry": 0.88, "Vzz_axis": "towards a neighbouring O", "isotope": "55Mn", "quadrupole_coupling_size_MHz": 22.6, "highest_NQR_line_MHz": 6.09}, "Mn3": {"Vzz_1e21_V_per_m2": -3.44, "asymmetry": 0.85, "Vzz_axis": "at 15° to its shortest bond (to O)", "isotope": "55Mn", "quadrupole_coupling_size_MHz": 27.5, "highest_NQR_line_MHz": 7.45}, "Si1": {"Vzz_1e21_V_per_m2": -4.05, "asymmetry": 0.51}, "Si2": {"Vzz_1e21_V_per_m2": -4.0, "asymmetry": 0.6}, "Si3": {"Vzz_1e21_V_per_m2": -3.01, "asymmetry": 0.69}, "Si4": {"Vzz_1e21_V_per_m2": -1.92, "asymmetry": 0.87}, "Si5": {"Vzz_1e21_V_per_m2": -3.68, "asymmetry": 0.66}, "O1": {"Vzz_1e21_V_per_m2": -7.64, "asymmetry": 0.85, "isotope": "17O", "quadrupole_coupling_size_MHz": 4.73, "highest_NQR_line_MHz": 1.28}, "O2": {"Vzz_1e21_V_per_m2": 8.21, "asymmetry": 0.43, "isotope": "17O", "quadrupole_coupling_size_MHz": 5.08, "highest_NQR_line_MHz": 1.47}, "O3": {"Vzz_1e21_V_per_m2": 5.48, "asymmetry": 0.37, "isotope": "17O", "quadrupole_coupling_size_MHz": 3.39, "highest_NQR_line_MHz": 0.993}, "O4": {"Vzz_1e21_V_per_m2": 7.95, "asymmetry": 0.45, "isotope": "17O", "quadrupole_coupling_size_MHz": 4.92, "highest_NQR_line_MHz": 1.42}, "O5": {"Vzz_1e21_V_per_m2": 5.32, "asymmetry": 0.62, "isotope": "17O", "quadrupole_coupling_size_MHz": 3.29, "highest_NQR_line_MHz": 0.927}, "O6": {"Vzz_1e21_V_per_m2": 7.69, "asymmetry": 0.21, "isotope": "17O", "quadrupole_coupling_size_MHz": 4.76, "highest_NQR_line_MHz": 1.41}, "O7": {"Vzz_1e21_V_per_m2": 7.27, "asymmetry": 0.67, "isotope": "17O", "quadrupole_coupling_size_MHz": 4.5, "highest_NQR_line_MHz": 1.26}, "O8": {"Vzz_1e21_V_per_m2": 4.92, "asymmetry": 0.94, "isotope": "17O", "quadrupole_coupling_size_MHz": 3.04, "highest_NQR_line_MHz": 0.813}, "O9": {"Vzz_1e21_V_per_m2": 6.8, "asymmetry": 0.45, "isotope": "17O", "quadrupole_coupling_size_MHz": 4.21, "highest_NQR_line_MHz": 1.22}, "O10": {"Vzz_1e21_V_per_m2": 4.1, "asymmetry": 0.04, "isotope": "17O", "quadrupole_coupling_size_MHz": 2.54, "highest_NQR_line_MHz": 0.761}, "O11": {"Vzz_1e21_V_per_m2": -5.82, "asymmetry": 0.79, "isotope": "17O", "quadrupole_coupling_size_MHz": 3.6, "highest_NQR_line_MHz": 0.985}, "O12": {"Vzz_1e21_V_per_m2": 4.32, "asymmetry": 0.39, "isotope": "17O", "quadrupole_coupling_size_MHz": 2.67, "highest_NQR_line_MHz": 0.779}, "O13": {"Vzz_1e21_V_per_m2": 4.92, "asymmetry": 0.87, "isotope": "17O", "quadrupole_coupling_size_MHz": 3.04, "highest_NQR_line_MHz": 0.822}, "O14": {"Vzz_1e21_V_per_m2": 3.84, "asymmetry": 0.55, "isotope": "17O", "quadrupole_coupling_size_MHz": 2.38, "highest_NQR_line_MHz": 0.677}, "O15": {"Vzz_1e21_V_per_m2": 4.18, "asymmetry": 0.56, "isotope": "17O", "quadrupole_coupling_size_MHz": 2.59, "highest_NQR_line_MHz": 0.737}}}, "structure": {"cell": {"a": 6.716, "b": 7.714, "c": 11.72, "alpha": 105.28, "beta": 92.03, "gamma": 93.36}, "sites": [["Ca", "2i", 0.1294, 0.0451, 0.1959], ["Zn", "2i", 0.3118, 0.3156, 0.4814], ["Mn", "2i", 0.3147, 0.4924, 0.7725], ["Mn", "2i", 0.3733, 0.6827, 0.0573], ["Mn", "2i", 0.4629, 0.8832, 0.3549], ["Si", "2i", 0.0013, 0.2248, 0.6215], ["Si", "2i", 0.1399, 0.269, 0.9726], ["Si", "2i", 0.2068, 0.4592, 0.2437], ["Si", "2i", 0.2597, 0.7415, 0.5892], ["Si", "2i", 0.3502, 0.9262, 0.8465], ["O", "2i", 0.0106, 0.5761, 0.2801], ["O", "2i", 0.0597, 0.7347, 0.5057], ["O", "2i", 0.0788, 0.7422, 0.0857], ["O", "2i", 0.1345, 0.3139, 0.1171], ["O", "2i", 0.1516, 0.9241, 0.3528], ["O", "2i", 0.2019, 0.055, 0.9363], ["O", "2i", 0.2055, 0.8604, 0.7224], ["O", "2i", 0.2392, 0.2023, 0.6221], ["O", "2i", 0.2433, 0.3254, 0.3247], ["O", "2i", 0.3101, 0.3996, 0.9368], ["O", "2i", 0.3184, 0.5477, 0.6001], ["O", "2i", 0.3911, 0.5985, 0.2346], ["O", "2i", 0.3934, 0.7518, 0.8905], ["O", "2i", 0.4485, 0.838, 0.5398], ["O", "2i", 0.4591, 0.9545, 0.1786]], "relaxed_in": "r²SCAN+U (U = 1.7 eV on Mn)", "starting_structure": "a calculated one from the Open Quantum Materials Database"}, "ground_state": {"method": "r²SCAN+U", "program": "dft", "energy_above_hull_meV_per_atom": 2, "magnetic_order": "antiferromagnetic", "kind_of_order_is_decided_in_this_method": false}, "notes_on_the_results": {"notes": ["By Löwdin's projections, Mn1's d orbitals hold 5.21 electrons, and dxy + dx²−y² − (dxz + dyz)/2 − dz² is −0.01, with z along the axis of Vzz; Mn2's d orbitals hold 5.21 electrons, and dxy + dx²−y² − (dxz + dyz)/2 − dz² is −0.02, with z along the axis of Vzz; Mn3's d orbitals hold 5.20 electrons, and dxy + dx²−y² − (dxz + dyz)/2 − dz² is −0.02, with z along the axis of Vzz. These counts move charge from anions to cations, so they compare only between sites with like neighbours, and to about 0.03 electron. A positive imbalance makes Vzz more positive, but uneven p orbitals, which aren't counted, often outweigh it.", "Where the asymmetry is near 1, Vzz's sign and axis say little.", "The remaining notes are on the crystal's structure and ground state.", "The magnetic order is undecided, since the lowest states are too close to rank with confidence.", "The gap depends on the order: in r²SCAN+U and on the same k-points, another state, with a net moment of 5.0 μB per formula unit, has a gap that is 0.08 eV narrower."]}, "run_times": {"this_property": ["r²SCAN+U single point with electric field gradients (50 atoms, 72 k-points, spin-polarised): 2.9 min on 16 vCPUs (AMD EPYC).", "r²SCAN+U single point (50 atoms, 72 k-points, spin-polarised): 4.4 min on 16 vCPUs (AMD EPYC).", "Together these used 2.0 vCPU-hours."]}}